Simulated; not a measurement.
{"formula": "Fe4Pd15Zn", "space_group": "P4/mmm", "property": "electric field gradients and quadrupole couplings", "method": {"name": "r²SCAN", "program": "our DFT code", "known_error": "In our tests on 74 crystals, none a known magnet or with a U, 83 quadrupole couplings lay typically 10% from the measured ones, but small ones can be far off, and in four salts with nearly degenerate d orbitals Fe's Mössbauer splittings were mostly 1.6 to 3 times too large."}, "notes": ["The gradients are for atoms at rest. Vzz is the tensor's principal value of largest size. A coupling is the size of eQVzz/h, for the isotope's tabulated quadrupole moment Q (Stone, IAEA, INDC(NDS)-0833, 2021). A site's number counts its element's sites in the structure's order.", "The gradients are those of the magnetic state, whose order, uneven filling of the orbitals or slight distortion can give a site a gradient or an asymmetry that the structure's symmetry forbids. Where it makes a site's atoms differ, the largest is given. An NQR line leaves out the hyperfine field of that order, which would split it.", "The remaining notes are on the crystal's structure and ground state.", "r²SCAN puts the magnetic metals Cr, Fe and Co too low in energy beside many of their compounds, so one that has been made can seem unstable, most of all where that element is among its competing phases.", "r²SCAN can give a metal moments that are too large, or that the real one lacks, and can choose the wrong order."], "caution": "Some of these results are doubtful; see the notes after them.", "values": {"sites": {"Fe1": {"Vzz_1e21_V_per_m2": 0.11, "asymmetry": 0.0}, "Fe2": {"Vzz_1e21_V_per_m2": -0.08, "asymmetry": 0.0}, "Pd1": {"Vzz_1e21_V_per_m2": -2.23, "asymmetry": 0.0, "isotope": "105Pd", "quadrupole_coupling_size_MHz": 35.5, "highest_NQR_line_MHz": 10.7}, "Pd2": {"Vzz_1e21_V_per_m2": -2.77, "asymmetry": 0.12, "isotope": "105Pd", "quadrupole_coupling_size_MHz": 44.2, "highest_NQR_line_MHz": 13.2}, "Pd3": {"Vzz_1e21_V_per_m2": -2.97, "asymmetry": 0.0, "isotope": "105Pd", "quadrupole_coupling_size_MHz": 47.4, "highest_NQR_line_MHz": 14.2}, "Pd4": {"Vzz_1e21_V_per_m2": -2.64, "asymmetry": 0.0, "isotope": "105Pd", "quadrupole_coupling_size_MHz": 42.2, "highest_NQR_line_MHz": 12.7}, "Pd5": {"Vzz_1e21_V_per_m2": -3.12, "asymmetry": 0.29, "isotope": "105Pd", "quadrupole_coupling_size_MHz": 49.8, "highest_NQR_line_MHz": 14.7}, "Pd6": {"Vzz_1e21_V_per_m2": -2.52, "asymmetry": 0.04, "isotope": "105Pd", "quadrupole_coupling_size_MHz": 40.2, "highest_NQR_line_MHz": 12.1}, "Zn": {"Vzz_1e21_V_per_m2": 0.41, "asymmetry": 0.0, "Vzz_axis": "along c", "isotope": "67Zn", "quadrupole_coupling_size_MHz": 1.21, "highest_NQR_line_MHz": 0.362}}}, "structure": {"cell": {"a": 3.863, "c": 19.299}, "sites": [["Fe", "2g", 0, 0, 0.1979], ["Fe", "2g", 0, 0, 0.3999], ["Pd", "1c", 0.5, 0.5, 0], ["Pd", "2e", 0, 0.5, 0.5], ["Pd", "2h", 0.5, 0.5, 0.2014], ["Pd", "2h", 0.5, 0.5, 0.4003], ["Pd", "4i", 0, 0.5, 0.1018], ["Pd", "4i", 0, 0.5, 0.3007], ["Zn", "1a", 0, 0, 0]], "relaxed_in": "r²SCAN", "starting_structure": "a calculated one from the Alexandria database"}, "ground_state": {"method": "r²SCAN", "program": "our DFT code", "energy_above_hull_meV_per_atom": 14, "magnetic_order": "ferromagnetic"}, "notes_on_the_results": {"notes": ["At Zn, a coarser mesh of k-points changes the gradient by 14%.", "The gradient at Pd1, Pd2, Pd3, Pd4, Pd5 and Pd6 is what is left of large parts that cancel. In our repeats of gradients over 0.3 × 10²¹ V/m² that passed our other checks, our DFT code's and VASP's sizes differed by over a quarter at 3 of 36 sites of Pd and 12 of 55 of Pt.", "At Fe1, Fe2, Pd1, Pd2, Pd3, Pd4, Pd5 and Pd6, a coarser mesh of k-points may change the gradient by up to a quarter, or by 0.04 × 10²¹ V/m² where it is small."]}, "run_times": {"this_property": ["Our DFT code, r²SCAN single point with electric field gradients, 2 runs (20 atoms, spin-polarised): 97 s (324 k-points) and 3.8 min (676 k-points) on 16 vCPUs (Intel Xeon)."]}}